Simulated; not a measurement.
{"formula": "SrSi6", "space_group": "Cmcm", "property": "relaxed structure and formation energy", "method": {"name": "r²SCAN", "program": "dft", "known_error": "On alloys and other crystals with few anions or none in our tests, it missed measured formation enthalpies by 0.05 eV per atom and volumes by 1.5% on average."}, "notes": ["A learned potential took the relaxation's first steps, and DFT finished it. No distortion of lower symmetry was looked for, except any that an order of spins or orbitals brings, so the crystal may be unstable against one.", "The hull is built from a list of measured and predicted phases of these elements, in the same method. Most of those were relaxed by a learned potential and then loosely by DFT, which in a few left the potential's cell as it was.", "The states at the Fermi level are averaged over about 0.1 eV.", "A label such as Si1 counts that element's sites, in the structure's order.", "The formation energy is relative to fcc Sr (ferromagnetic in r²SCAN, unlike the real metal; the moments lower it by about 8 meV per atom) and diamond Si.", "Our list of phases has no other structure of this formula, so none was compared."], "structure": {"cell": {"a": 4.471, "b": 10.271, "c": 11.758}, "sites": [["Sr", "4c", 0, 0.227, 0.25], ["Si", "8f", 0, 0.0581, 0.6479], ["Si", "8f", 0, 0.2533, 0.5383], ["Si", "8f", 0, 0.4774, 0.5998]], "relaxed_in": "r²SCAN", "before_relaxation": {"source": "a calculated one from the Materials Project", "space_group": "Cmcm", "cell": {"a": 4.489, "b": 10.332, "c": 11.709}, "sites": [["Sr", "4c", 0, 0.2244, 0.25], ["Si", "8f", 0, 0.0594, 0.6473], ["Si", "8f", 0, 0.2539, 0.5378], ["Si", "8f", 0, 0.4775, 0.6007]]}}, "values": {"formation_energy_eV_per_atom": -0.076, "energy_above_hull_meV_per_atom": 105, "cohesive_energy_eV_per_atom": 4.33, "band_gap_eV": 0.0, "states_at_fermi_level_per_eV_per_atom": 0.26, "unenhanced_sommerfeld_coefficient_mJ_per_K2_per_mol_of_atoms": 0.6, "density_g_per_cm3": 3.15, "volume_Å3_per_atom": 19.28, "magnetic_order": "none", "dimensions_of_bonding": 3, "is_polar": false, "nearest_neighbours_Å": {"Si–Si": 2.38, "Sr–Si": 3.16}, "neighbours": {"Sr": "18 Si at 3.16 to 3.54 Å", "Si1": "4 Si (1 at 2.38, 1 at 2.40 and 2 at 2.45 Å) and 3 Sr (1 at 3.16 and 2 at 3.36 Å)", "Si2": "4 Si (1 at 2.38 and 3 at 2.41 Å) and 3 Sr (2 at 3.35 and 1 at 3.40 Å) [1 more Si at 3.21 Å]", "Si3": "4 Si (1 at 2.39, 1 at 2.41 and 2 at 2.45 Å) and 3 Sr (1 at 3.51 and 2 at 3.54 Å) [2 more Si at 3.21 to 3.53 Å]"}, "lowest_mixture_of_other_formulas": [{"formula": "Si", "share_of_atoms": 0.571}, {"formula": "SrSi2", "space_group": "P4_132", "share_of_atoms": 0.429, "formation_energy_eV_per_atom": -0.424, "structure_is_from": "the Materials Project"}], "energy_above_that_mixture_meV_per_atom": 105}, "notes_on_the_results": {"notes": ["The relaxed crystal is itself among the listed phases, one from the Materials Project, and the Materials Project or the COD lists a sample in its space group.", "No moments survive from a start with parallel spins."]}, "run_times": {"relaxation_and_ground_state": ["The learned potential PET-MAD, first guess at the structure, which DFT may not use (14 atoms): 10 s on 4 vCPUs (Intel Xeon).", "r²SCAN single point, 3 runs (14 atoms): from 3 s (128 k-points, light settings) to 27 s (30 k-points, spin-polarised) on 4 vCPUs, summing to 43 s.", "r²SCAN single point (14 atoms, 128 k-points, spin-polarised, light settings): 3 s on one H100 GPU.", "r²SCAN relaxation (14 atoms, 180 k-points, 6 steps): 56 s on 4 vCPUs (Intel Xeon Platinum 8488C).", "r²SCAN relaxation (14 atoms, 384 k-points, 6 steps): 11 s on one H100 GPU.", "r²SCAN single point with band energies (14 atoms, 180 k-points, bands at 182 k-points): 4 s on one H100 GPU.", "Together these used 7.3 vCPU-minutes and 17 s of an H100."]}}